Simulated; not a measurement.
{"formula": "Ba2Sc2Bi2S", "space_group": "I4/mmm", "property": "magnetic moments under pressure", "method": {"name": "r²SCAN+rVV10, from cells of slightly less and more volume with the shape and atoms relaxed, at 0 K", "program": "dft", "known_error": "In our tests of r²SCAN on three strongly magnetic metals, the net moment's fall with pressure was within 12% of the measured one in two of them, but three times too small in YFe₂, and in 29 crystals whose d ln m/d ln V was 1 or more, another meta-GGA found no magnetic order in half, and typically differed by a factor of two in the rest."}, "notes": ["The values leave out spin–orbit coupling."], "caution": "The crystal's structure or ground state is in some doubt; see the notes after the results.", "structure": {"cell": {"a": 4.948, "c": 17.868}, "sites": [["Ba", "4e", 0, 0, 0.1732], ["Sc", "4c", 0, 0.5, 0], ["Bi", "4e", 0, 0, 0.383], ["S", "2a", 0, 0, 0]], "relaxed_in": "r²SCAN+rVV10", "starting_structure": "a calculated one from the Alexandria database"}, "values": {"log_moment_slope_with_log_volume": 2.1, "hydrostatic_bulk_modulus_GPa": 43.4}, "ground_state": {"method": "r²SCAN+rVV10", "program": "dft", "energy_above_hull_meV_per_atom": 21, "magnetic_order": "ferromagnetic", "kind_of_order_is_decided_in_this_method": false}, "notes_on_the_results": {"notes": ["With 2% less and more volume (steps of 0.02 in ln V), and the shape and atoms relaxed, in the same magnetic order, the pressure changes by +0.92 and −0.82 GPa, which is a bulk modulus of 43.4 GPa. Each 1% of volume changes a by 0.27% and c by 0.45%.", "The integral of the spin density's size, which is 0.20 μB per atom, changes by −4.17% when squeezed and by +4.21% when stretched, so d ln m/d ln V is 2.10. The net moment changes by −0.045 and +0.046 μB per formula unit.", "The remaining notes are on the crystal's structure and ground state.", "The magnetic order is undecided, since the lowest states are too close to rank with confidence. DFT often gives a metal weak moments that the real one lacks, so this one's may not be real."]}, "run_times": {"this_property": ["r²SCAN+rVV10 relaxation in a fixed cell, 7 runs (7 atoms, 392 k-points, spin-polarised): from 12 s (2 steps) to 21 s (4 steps) on 16 vCPUs (AMD EPYC), summing to 2.0 min."]}}